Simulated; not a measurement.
{"formula": "BaHfOS2", "space_group": "P4/mmm", "property": "elastic stiffness", "method": {"name": "r²SCAN, from the stresses under strains of about 1% with the atoms relaxed, at 0 K", "program": "dft", "known_error": "In our tests of r²SCAN on semiconductors and insulators without moments, the bulk modulus was typically 6% from the measured one (167 crystals), and the shear modulus 4%, mostly too high (57)."}, "notes": ["The constants are the independent ones, in Voigt's notation, with x along a and y in the plane of a and b.", "The first three moduli are a polycrystal's, as Hill's means of Reuss's and Voigt's bounds, and they give the sound speeds and the Debye temperature. The hydrostatic bulk modulus is a single crystal's, in the limit of zero pressure. The minimum conductivity is Cahill's estimate of what vibrations alone would carry in the same solid fully disordered, at high temperature, and isn't the crystal's.", "An elastically stable crystal can still have unstable vibrations.", "The values leave out spin–orbit coupling.", "The remaining notes are on the crystal's structure and ground state.", "The gap in r²SCAN is typically 20 to 30% too narrow, by our tests."], "structure": {"cell": {"a": 5.128, "c": 4.062}, "sites": [["Ba", "1a", 0, 0, 0], ["Hf", "1d", 0.5, 0.5, 0.5], ["O", "1c", 0.5, 0.5, 0], ["S", "2e", 0, 0.5, 0.5]], "relaxed_in": "r²SCAN", "starting_structure": "a calculated one from the Alexandria database"}, "values": {"bulk_modulus_GPa": 100, "shear_modulus_GPa": 64.1, "young_modulus_GPa": 159, "poisson_ratio": 0.24, "elastically_stable": true, "elastic_constants_GPa": {"C11": 186, "C12": 35.6, "C13": 47.1, "C33": 294, "C44": 58.8, "C66": 40.5}, "density_g_per_cm3": 6.15, "hydrostatic_bulk_modulus_GPa": 97.8, "bulk_modulus_bounds_GPa": [97.8, 103], "shear_modulus_bounds_GPa": [60.9, 67.4], "universal_anisotropy_index": 0.59, "bulk_over_shear_modulus": 1.56, "young_moduli_along_x_y_z_GPa": [174, 174, 274], "linear_compressibilities_along_x_y_z_per_TPa": [4.06, 4.06, 2.1], "longitudinal_sound_speed_km_per_s": 5.49, "transverse_sound_speed_km_per_s": 3.23, "mean_sound_speed_km_per_s": 3.58, "debye_temperature_K": 384, "minimum_lattice_thermal_conductivity_W_per_m_K": 0.86}, "ground_state": {"method": "r²SCAN", "program": "dft", "energy_above_hull_meV_per_atom": 89, "magnetic_order": "none"}, "run_times": {"this_property": ["r²SCAN relaxation in a fixed cell for the elastic constants, 4 runs (5 atoms, 160 k-points, 1 step): 8 to 10 s each on 4 vCPUs (AMD EPYC), summing to 36 s."]}}